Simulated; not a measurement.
{"formula": "RbNaVTe3", "space_group": "Cmcm", "property": "relaxed structure and formation energy", "method": {"name": "r²SCAN+rVV10", "program": "dft"}, "notes": ["A learned potential took the relaxation's first steps, and DFT finished it. No distortion of lower symmetry was looked for, except any that an order of spins or orbitals brings, so the crystal may be unstable against one.", "The values with spin–orbit coupling rest on a further run, with no atom moved and the spins started along c. All the others leave it out.", "The hull is built from a list of measured and predicted phases of these elements, in the same method. Most of those were relaxed by a learned potential and then loosely by DFT, which in a few left the potential's cell as it was.", "In our tests the cohesive energies of 22 transition metals missed by 0.4 eV per atom on average, and a compound carries its elements' errors in proportion.", "A label such as Te1 counts that element's sites, in the structure's order.", "The formation energy is relative to bcc Rb, bcc Na, bcc V and trigonal Te.", "Our list of phases has no other structure of this formula, so none was compared.", "Its gap is called direct or indirect in the zone of the magnetic cell, which is twice as large as the crystal's primitive cell and folds its bands.", "Without a U, the gap in r²SCAN+rVV10 of a compound with moments on an open d shell can be several times too narrow.", "r²SCAN+rVV10 can choose the wrong magnetic order, or give one to a crystal that really has none."], "caution": "Some of these results are doubtful; see the notes after them.", "structure": {"cell": {"a": 8.028, "b": 14.501, "c": 7.496}, "sites": [["Rb", "4c", 0, 0.2178, 0.25], ["Na", "4c", 0, 0.5618, 0.25], ["V", "4c", 0, 0.9402, 0.25], ["Te", "4c", 0, 0.7686, 0.25], ["Te", "8e", 0.216, 0, 0]], "relaxed_in": "r²SCAN+rVV10", "before_relaxation": {"source": "a calculated one from the Alexandria database", "space_group": "Cmcm", "cell": {"a": 8.125, "b": 15.129, "c": 7.495}, "sites": [["Rb", "4c", 0, 0.2096, 0.25], ["Na", "4c", 0, 0.5698, 0.25], ["V", "4c", 0, 0.9396, 0.25], ["Te", "4c", 0, 0.7736, 0.25], ["Te", "8e", 0.2136, 0, 0]]}}, "values": {"formation_energy_eV_per_atom": -0.776, "energy_above_hull_meV_per_atom": 101, "cohesive_energy_eV_per_atom": 3.18, "band_gap_eV": 0.35, "gap_is_direct": true, "least_direct_gap_eV": 0.35, "density_g_per_cm3": 4.13, "volume_Å3_per_atom": 36.36, "magnetic_order": "antiferromagnetic", "kind_of_order_is_decided_in_this_method": true, "net_moment_μB_per_formula_unit": 0.0, "formation_energy_with_spin_orbit_eV_per_atom": -0.772, "band_gap_with_spin_orbit_eV": 0.34, "dimensions_of_bonding": 3, "is_polar": false, "nearest_neighbours_Å": {"V–Te": 2.49, "Na–Te": 3.0, "Rb–Te": 3.75}, "neighbours": {"Rb": "8 Te (2 at 3.75, 4 at 4.06 and 2 at 4.08 Å) and 1 V at 4.02 Å", "Na": "5 Te (1 at 3.00 and 4 at 3.08 Å) [NaTe₅ square pyramid]", "V": "5 Te (1 at 2.49 and 4 at 2.70 Å) [VTe₅ square pyramid]", "Te1": "1 V at 2.49 Å, 1 Na at 3.00 Å and 4 Rb (2 at 3.75 and 2 at 4.08 Å)", "Te2": "2 V at 2.70 Å (100° apart), 2 Na at 3.08 Å and 2 Rb at 4.06 Å"}, "lowest_mixture_of_other_formulas": [{"formula": "VTe2", "space_group": "Pa-3", "share_of_atoms": 0.5, "formation_energy_eV_per_atom": -0.547, "structure_is_by_analogy": true}, {"formula": "RbNaTe", "space_group": "Pnma", "share_of_atoms": 0.5, "formation_energy_eV_per_atom": -1.207, "structure_is_by_analogy": true}], "energy_above_that_mixture_meV_per_atom": 101}, "notes_on_the_results": {"notes": ["Through its 5 Te, Na shares edges with 2 Na and 2 V, and corners with 5 V. Through its 5 Te, V shares edges with 2 Na and 2 V, and corners with 5 Na. That count leaves out Rb.", "Spin–orbit coupling changes the gap by at most a third, and on average narrows the direct gaps by under a third of the least one, so the bands are taken not to be inverted by it. Its band edges weren't searched for again with spin–orbit coupling, so its gap with that may be too wide."], "on_the_method": {"known_error": "On compounds with a large volume per atom in our tests, it missed measured formation enthalpies by 0.06 eV per atom and volumes by 1.7% on average. Its competing phases and elements may have used any of our builds. Put on one zero, their energies agreed within 0.13 meV per atom in nine of ten, but about one magnetic run in fifty ended in another state."}}, "run_times": {"relaxation_and_ground_state": ["The learned potential PET-OMat, first guess at the structure, which DFT may not use (12 atoms): 10 s on 4 vCPUs (AMD EPYC).", "r²SCAN+rVV10 single point, 6 runs (12 atoms): from 15 s (48 k-points, light settings) to 40 s (48 k-points, spin-polarised, light settings) on 4 vCPUs (Intel Xeon), summing to 2.8 min.", "r²SCAN+rVV10 single point, 8 runs (spin-polarised): from 8 s (12 atoms, 4×4×4 k-mesh, light settings) to 38 s (48 atoms, 16 k-points, light settings) on 16 vCPUs (Intel Xeon), summing to 2.4 min.", "r²SCAN+rVV10 relaxation, 4 runs (spin-polarised): from 15 s (12 atoms, 144 k-points, 2 steps) to 57 s (24 atoms, 72 k-points, 2 steps) on 16 vCPUs, summing to 1.9 min.", "r²SCAN+rVV10 single point with band energies, 3 runs (24 atoms, spin-polarised): from 27 s (18 k-points, bands at 12 k-points) to 91 s (72 k-points, bands at 46 k-points) on 16 vCPUs (Intel Xeon), summing to 2.8 min.", "r²SCAN+rVV10+SOC single point with band energies (24 atoms, 18 k-points, bands at 12 k-points): 1.9 min on 16 vCPUs (Intel Xeon).", "Together these used 2.6 vCPU-hours."]}}